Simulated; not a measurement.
{"series": "added F (3/2 for each (1×1) cell), on bare (100) faces of the class: group IV", "what_changes": "the material, and with it the slab's cell and thickness", "about": "These values are gathered from the members' own records, and the series may have further members that aren't given here. A pair of members is compared in the methods that have both. The methods disagree on it if two put it in opposite orders, each by more than any stated margin, and it's otherwise too close to tell if one is within that margin. Signs are counted likewise. A percentage is null where the mean size is within the margin. Agreement between methods doesn't show that they're right.", "quantities": [{"quantity": "the mean energy of 1/2 F₂(g) → F(surface), in eV", "methods_and_checks": ["r²SCAN+rVV10, on the lowest structures that a search on learned potentials and DFT's relaxations found. A mean or a change counts from the starting surface. RPBE, rev-vdW-DF2 and HSE06 are single points on the r²SCAN+rVV10 structures and lattice, and of those only rev-vdW-DF2 has dispersion. The cell keeps the untreated lattice, so a modified layer can be strained. Energies have no zero-point, thermal or spin–orbit terms, and none is a barrier. Against measurements, r²SCAN+rVV10 overbound atoms on metals by a mean 12% of their bonds (28% for halogens), where RPBE erred by 5%, and its shifts of levels were off by 38%. Both missed our marks. No binding energy was checked on a semiconductor."], "members": [{"member": "bare Ge(100), with buckled dimers (p(2×2)), at 9.4 per nm²", "note": "Back bonds broken in the cell: 2. Added atoms that lie beneath a neighbour: 0.", "r²SCAN+rVV10": -3.66, "RPBE": -3.13, "rev-vdW-DF2": -3.37, "HSE06": -3.5}, {"member": "bare Si(100), with buckled dimers (p(2×2)), at 10.2 per nm²", "note": "Back bonds broken in the cell: 2. Added atoms that lie beneath a neighbour: 0. Atoms other than H, N, O, S and halogens that lie over 1.2 Å from the starting places that they best match: 2 Si (up to 1.3 Å).", "r²SCAN+rVV10": -4.68, "RPBE": -4.13, "rev-vdW-DF2": -4.4, "HSE06": -4.54}, {"member": "bare Si₀.₅Ge₀.₅(100), with buckled dimers (p(2×2)), at 9.8 per nm²", "note": "Back bonds broken in the cell: 12. Added atoms that lie beneath a neighbour: 0. Atoms other than H, N, O, S and halogens that lie over 1.2 Å from the starting places that they best match: 2 Ge (up to 5.1 Å) and 4 Si (up to 5.1 Å; 1 lifted by over 1.5 Å, and at most 2.7). New bonds among the surface's own atoms: 5 Ge–Ge, 1 Si–Si and 3 Ge–Si.", "r²SCAN+rVV10": -4.54, "RPBE": -4.04, "rev-vdW-DF2": -4.27, "HSE06": -4.41}, {"member": "bare diamond(100), with symmetric dimers (2×1), at 23.7 per nm²", "note": "Back bonds broken in the cell: 18. Added atoms that lie beneath a neighbour: 2. Atoms other than H, N, O, S and halogens that lie over 1.2 Å from the starting places that they best match: 8 C (up to 4.0 Å; 6 lifted by over 1.5 Å, and at most 3.7). With so many moved, another matching of the atoms could give far fewer broken and new bonds. New bonds among the surface's own atoms: 10 C–C.", "r²SCAN+rVV10": -3.12, "RPBE": -2.69, "rev-vdW-DF2": -2.92, "HSE06": -3.03}], "agreement": {"margin": 0.03, "all methods": {"on_each_member's_sign": {"agree": 4, "disagree": 0}, "on_each_pair's_order": {"agree": 6, "disagree": 0}}, "RPBE against r²SCAN+rVV10": {"on_each_member's_sign": {"agree": 4, "disagree": 0}, "on_each_pair's_order": {"agree": 6, "disagree": 0}, "mean_difference": 0.503, "mean_absolute_difference_as_percent_of_the_mean_size": 12.6, "mean_absolute_difference_in_changes_between_members_as_percent_of_their_mean_size": 7.0}, "rev-vdW-DF2 against r²SCAN+rVV10": {"on_each_member's_sign": {"agree": 4, "disagree": 0}, "on_each_pair's_order": {"agree": 6, "disagree": 0}, "mean_difference": 0.26, "mean_absolute_difference_as_percent_of_the_mean_size": 6.5, "mean_absolute_difference_in_changes_between_members_as_percent_of_their_mean_size": 5.0}, "HSE06 against r²SCAN+rVV10": {"on_each_member's_sign": {"agree": 4, "disagree": 0}, "on_each_pair's_order": {"agree": 6, "disagree": 0}, "mean_difference": 0.13, "mean_absolute_difference_as_percent_of_the_mean_size": 3.2, "mean_absolute_difference_in_changes_between_members_as_percent_of_their_mean_size": 4.0}}}, {"quantity": "the rise of the vacuum level over the slab's inside, in eV", "methods_and_checks": ["r²SCAN+rVV10, on the lowest structures that a search on learned potentials and DFT's relaxations found. A mean or a change counts from the starting surface. RPBE, rev-vdW-DF2 and HSE06 are single points on the r²SCAN+rVV10 structures and lattice, and of those only rev-vdW-DF2 has dispersion. The cell keeps the untreated lattice, so a modified layer can be strained. Energies have no zero-point, thermal or spin–orbit terms, and none is a barrier. Against measurements, r²SCAN+rVV10 overbound atoms on metals by a mean 12% of their bonds (28% for halogens), where RPBE erred by 5%, and its shifts of levels were off by 38%. Both missed our marks. No binding energy was checked on a semiconductor. A rebuilt layer's shift of levels depends on the structure that its search ended in, which all the methods share. In 76 such layers a second search moved it by a mean 22% (0.24 eV) in r²SCAN+rVV10, and by up to 2 eV, with a change of sign. It moved 78 plain overlayers' shifts by a mean 4%, and seven of those by 0.05 to 0.5 eV."], "members": [{"member": "bare Ge(100), with buckled dimers (p(2×2)), at 9.4 per nm²", "r²SCAN+rVV10": 2.32, "RPBE": 2.3, "rev-vdW-DF2": 2.38, "HSE06": 2.52}, {"member": "bare Si(100), with buckled dimers (p(2×2)), at 10.2 per nm²", "r²SCAN+rVV10": 1.25, "RPBE": 1.23, "rev-vdW-DF2": 1.29, "HSE06": 1.41}, {"member": "bare Si₀.₅Ge₀.₅(100), with buckled dimers (p(2×2)), at 9.8 per nm²", "r²SCAN+rVV10": 0.94, "RPBE": 0.95, "rev-vdW-DF2": 1.01, "HSE06": 1.07}, {"member": "bare diamond(100), with symmetric dimers (2×1), at 23.7 per nm²", "r²SCAN+rVV10": 1.75, "RPBE": 1.6, "rev-vdW-DF2": 1.59, "HSE06": 1.93}], "agreement": {"margin": 0.03, "all methods": {"on_each_member's_sign": {"agree": 4, "disagree": 0}, "on_each_pair's_order": {"agree": 6, "disagree": 0}}, "RPBE against r²SCAN+rVV10": {"on_each_member's_sign": {"agree": 4, "disagree": 0}, "on_each_pair's_order": {"agree": 6, "disagree": 0}, "mean_difference": -0.045, "mean_absolute_difference_as_percent_of_the_mean_size": 3.2, "mean_absolute_difference_in_changes_between_members_as_percent_of_their_mean_size": 10.3}, "rev-vdW-DF2 against r²SCAN+rVV10": {"on_each_member's_sign": {"agree": 4, "disagree": 0}, "on_each_pair's_order": {"agree": 6, "disagree": 0}, "mean_difference": 0.0025, "mean_absolute_difference_as_percent_of_the_mean_size": 5.3, "mean_absolute_difference_in_changes_between_members_as_percent_of_their_mean_size": 15.3}, "HSE06 against r²SCAN+rVV10": {"on_each_member's_sign": {"agree": 4, "disagree": 0}, "on_each_pair's_order": {"agree": 6, "disagree": 0}, "mean_difference": 0.168, "mean_absolute_difference_as_percent_of_the_mean_size": 10.7, "mean_absolute_difference_in_changes_between_members_as_percent_of_their_mean_size": 5.0}}}]}